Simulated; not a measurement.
{"formula": "CsPd2Cl8", "space_group": "P2/m", "property": "optical response and colour of a metal", "method": {"name": "r²SCAN+rVV10", "program": "dft", "known_error": "In our tests on 21 metals, its reflectance near 633 nm missed the measured one by 4 percentage points in the median, but by 19 to 28 in copper, TiN and AuAl₂, and in an earlier test by 38 in VN."}, "notes": ["The spectrum is that of independent particles, without local fields or spin–orbit coupling. The free electrons' damping isn't calculated, but taken as 0.1 eV. The transitions between bands are smeared by 0.1 eV, and their lifetimes, which would smooth peaks and dips, are left out.", "A reflectance is a flat surface's at normal incidence, and the colour is that of its mirror reflection in daylight. They and ε are means over polarisations. The film is free-standing and has that mean ε, and the sunlight is AM1.5G. The sphere is far smaller than the wavelength, and a value for a range is a mean over photon energy. The dip is the lowest clear local minimum from 390 to 750 nm, and its place is only rough.", "The lowest plasmon is taken as the first energy at which ε₁ rises through zero with an ε₂ under 2, or under 5 if that zero is sharp. The strongest peak of energy loss can lie far higher."], "caution": "Some of these results are doubtful; see the notes after them.", "values": {"unscreened_plasma_energy_of_free_electrons_eV": 2.6, "least_unscreened_plasma_energy_over_polarisations_eV": 0.1, "polarisation_of_plasmon_and_onset": "in the direction in which the crystal conducts best", "lowest_plasmon_eV": 3.49, "interband_onset_eV": null, "width_of_clear_window_above_plasmon_eV": 4.48, "reflectance_percent": {"450 nm": 30, "550 nm": 36, "633 nm": 34, "650 nm": 34}, "permittivity_at_633_nm": {"ε1": 4.2, "ε2": 4.3}, "dip_in_reflectance": {"wavelength_nm": 410, "reflectance_percent": 21}, "interband_ε2": {"0.5 eV": 2.1, "0.75 eV": 1.6, "1 eV": 1.4, "1.25 eV": 1.7, "1.5 eV": 2.3, "2 eV": 4.4, "3 eV": 1.5, "5 eV": 2.2}, "colour_CIELAB": {"L*": 66, "a*": -6, "b*": 5, "C*": 8}, "sunlight_absorbed_by_an_opaque_piece_percent": 63, "daylight_through_a_10_nm_film_percent": 55, "width_of_hyperbolic_range_eV": 1.3, "absorption_of_a_small_sphere_in_water_um2_per_um3": {"400 to 700 nm": 34, "700 to 1350 nm": 9.3}, "mean_interband_ε2_from_800_to_2500_nm": 1.7}, "structure": {"cell": {"a": 6.4, "b": 4.862, "c": 10, "beta": 94.43}, "sites": [["Cs", "1a", 0, 0, 0], ["Pd", "2n", 0.4519, 0.5, 0.6673], ["Cl", "2m", 0.4725, 0, 0.6916], ["Cl", "2n", 0.1481, 0.5, 0.7745], ["Cl", "2n", 0.2524, 0.5, 0.4602], ["Cl", "2n", 0.3461, 0.5, 0.1322]], "relaxed_in": "r²SCAN+rVV10", "starting_structure": "a calculated one from the Alexandria database"}, "ground_state": {"method": "r²SCAN+rVV10", "program": "dft", "energy_above_hull_meV_per_atom": 77, "magnetic_order": "none"}, "notes_on_the_results": {"notes": ["The free electrons' plasma energy is 2.60 eV (4.5 along b, 0.1 at 19° from a and 0.1 at 14° from c). The plasmon is given for light polarised in the direction in which the crystal conducts best. With the transitions between bands, the lowest plasmon lies at 3.49 eV, where that polarisation's ε₁ rises through zero and ε₂, with the free electrons' part, is 0.44.", "Up to 8 eV, the mean ε₂ of the transitions between bands has local peaks of 2.2 at 0.5 eV, 7.4 at 2.3 eV and 5.0 at 3.9 eV. For light polarised in the direction in which the crystal conducts best, the ε₂ of the transitions between bands is already over 1 at 0.3 eV, the lowest energy that is looked at, so no onset is given. But it falls under 1 higher up. Counting only energies below 5 eV, it stays there longest from 3.09 eV, and that stretch ends at 7.97 eV. It stays under 1 from the plasmon up to 7.97 eV, which is a clear window of 4.48 eV.", "At 633 nm, by axis, ε is −2.7 + 3.7i along b, 6.0 + 5.5i at 32° from a and 9.4 + 3.5i at 36° from c. Depending on the polarisation, the reflectance runs from 27 to 48%, a contrast of 22 points by the unrounded values.", "Between 0.5 and 5 eV, a small sphere of it in water absorbs with its most prominent peak at 4.28 eV, where its cross-section for each volume is 70 μm² per μm³ and ε is −2.4 + 2.7i for the polarisation that absorbs most. The sphere's plasmon needs ε₁ near −3.5 and a small ε₂.", "From 0.3 eV, the lowest energy that is looked at, to 1.60 eV the crystal is hyperbolic: ε₁ is negative for one polarisation and positive for another, and in both larger in size than ε₂. The loss matters least at 0.76 eV, where ε is −30 + 6.8i along b and 7.0 + 1.1i at 6° from a. Its upper end is set by the negative ε₁, and just beyond it ε is −4.0 + 4.1i along b.", "Its free electrons move almost only along one direction. Such a metal often opens a gap by a Peierls distortion, which needs a larger cell or less symmetry than the relaxation allows.", "The remaining notes are on the crystal's structure and ground state.", "In our runs, under 1% of the halogen-rich crystals that began from a measured structure were metals without moments. So the real crystal may distort, split its valences or take moments, and have a gap, though HSE06 seldom opened one in such a metal's own structure."]}, "run_times": {"this_property": ["r²SCAN+rVV10 single point with independent-particle optics (11 atoms, 200 k-points, 100-point k-mesh for the optics, 147 bands, k·p interpolation between the k-points): 45 s on 16 vCPUs (Intel Xeon)."]}}